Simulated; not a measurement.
{"formula": "Sr2Pt4GaSi3", "space_group": "P-4m2", "property": "optical response and colour of a metal", "method": {"name": "r²SCAN", "program": "dft", "known_error": "In our tests on 21 metals, its reflectance near 633 nm missed the measured one by 4 percentage points in the median, but by 19 to 28 in copper, TiN and AuAl₂, and in an earlier test by 38 in VN."}, "notes": ["The spectrum is that of independent particles, without local fields or spin–orbit coupling. The free electrons' damping isn't calculated, but taken as 0.1 eV. The transitions between bands are smeared by 0.1 eV, and their lifetimes, which would smooth peaks and dips, are left out.", "A reflectance is a flat surface's at normal incidence, and the colour is that of its mirror reflection in daylight. They and ε are means over polarisations. The film is free-standing and has that mean ε, and the sunlight is AM1.5G. The sphere is far smaller than the wavelength, and a value for a range is a mean over photon energy.", "The lowest plasmon is taken as the first energy at which ε₁ rises through zero with an ε₂ under 2, or under 5 if that zero is sharp. The strongest peak of energy loss can lie far higher. Over 8 eV ε₁ often grazes zero, so the plasmon can be many eV wide, and another zero could have counted. Its energy hasn't been tested against measurement."], "structure": {"cell": {"a": 4.331, "c": 9.933}, "sites": [["Sr", "2g", 0, 0.5, 0.2522], ["Pt", "1a", 0, 0, 0], ["Pt", "1b", 0.5, 0.5, 0], ["Pt", "2g", 0, 0.5, 0.6307], ["Ga", "1c", 0.5, 0.5, 0.5], ["Si", "1d", 0, 0, 0.5], ["Si", "2g", 0, 0.5, 0.8766]], "relaxed_in": "r²SCAN", "starting_structure": "a calculated one from the Alexandria database"}, "values": {"unscreened_plasma_energy_of_free_electrons_eV": 4.58, "least_unscreened_plasma_energy_over_polarisations_eV": 3.07, "polarisation_of_plasmon_and_onset": "across c", "lowest_plasmon_eV": 15.38, "interband_onset_eV": null, "reflectance_percent": {"450 nm": 51, "550 nm": 62, "633 nm": 62, "650 nm": 62}, "permittivity_at_633_nm": {"ε1": -8.6, "ε2": 14}, "interband_ε2": {"0.5 eV": 86, "0.75 eV": 46, "1 eV": 42, "1.25 eV": 27, "1.5 eV": 21, "2 eV": 14, "3 eV": 7.2, "5 eV": 5.4}, "plasmonic_quality_−ε1/ε2_at_633_nm": 0.6, "colour_CIELAB": {"L*": 82, "a*": -3, "b*": 9, "C*": 10}, "sunlight_absorbed_by_an_opaque_piece_percent": 35, "daylight_through_a_10_nm_film_percent": 35, "width_of_hyperbolic_range_eV": 0.0, "absorption_of_a_small_sphere_in_water_um2_per_um3": {"400 to 700 nm": 29, "700 to 1350 nm": 5.2}, "mean_interband_ε2_from_800_to_2500_nm": 40}, "ground_state": {"method": "r²SCAN", "program": "dft", "energy_above_hull_meV_per_atom": 20, "magnetic_order": "none"}, "notes_on_the_results": {"notes": ["The free electrons' plasma energy is 4.58 eV (5.2 across c and 3.1 along c). The plasmon is given for light polarised across c, where the crystal conducts best. That polarisation's ε₁ first rises through zero at 4.18 eV, but with an ε₂ of 5.6 that is too damped to count as a plasmon. The lowest zero that is sharp, or has little loss, is the plasmon at 15.38 eV. By axis, the lowest plasmons are: none under 8 eV (a zero at 4.18 eV is too damped) across c and 3.25 eV (a zero at 0.74 eV is too damped) along c.", "Up to 8 eV, the mean ε₂ of the transitions between bands has a local peak of 6.7 at 6.5 eV. For light polarised across c, the ε₂ of the transitions between bands is already over 1 at 0.3 eV, the lowest energy that is looked at, so no onset is given. A clear window, in which it stays under 1 just above the plasmon, is looked for only where the plasmon lies under 5 eV.", "At 633 nm, by axis, ε is −4.7 + 14i across c and −16 + 15i along c. Depending on the polarisation, it reflects 56% across c and 75% along c, a contrast of 19 points.", "Between 0.5 and 5 eV, a small sphere of it in water absorbs with its most prominent peak at 3.11 eV, where its cross-section for each volume is 52 μm² per μm³ and ε is −1.6 + 3.3i for the polarisation that absorbs most. The sphere's plasmon needs ε₁ near −3.5 and a small ε₂.", "From 3.25 eV to 4.17 eV, ε₁ is negative for one polarisation and positive for another, and that is the widest of several such stretches. But to count as hyperbolic it has to be larger in size than ε₂ in both, and no such range is 0.05 eV wide. Within that stretch it comes nearest at 3.51 eV, where ε is −1.4 + 7.1i across c and 0.95 + 4.8i along c."]}, "run_times": {"this_property": ["r²SCAN single point with independent-particle optics (10 atoms, 294 k-points, 147-point k-mesh for the optics, 148 bands, k·p interpolation between the k-points): 85 s on 4 vCPUs (AMD EPYC)."]}}